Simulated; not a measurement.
{"material": "amorphous SiO₂/largely crystalline HfO₂ with an oxide layer of 75% Sn and 25% Y", "family": "dipole layers between amorphous silica and largely crystalline hafnia", "design": {"dopant": "Sn", "codopant": "Y", "share": 25}, "added_cations_1e14_per_cm2": {"Sn": 5.44, "Y": 1.81}, "method": "Learned potentials made this structure. NEP89 quenched the two films, and PET-MAD relaxed them, and then, with every mass set to 25 u, melted the middle of the stack at 5000 K, held it at 3200 K for 4.5 ps, cooled it to 1400 K in 9 ps and then to 100 K, and relaxed it. r²SCAN at 500 eV (PAW, Γ point, dipole correction) then relaxed it for up to 12 steps, towards 0.12 eV/Å. Atoms tagged 0 stayed where the potentials put them, and those tagged 2 moved as one body. The undoped stacks' and crystalline oxides' values were calculated beforehand in the DFT code, with the same PAW files. A threshold shift is the vacuum step of a blank, which is the same stack with a layer of HfO₂, less this stack's.", "check_against_measurements": "This method missed its check: for six elements, differences between mean shifts were 0.32 V off, where 0.25 was allowed and predicting no change gives 0.44. That supports a large change's direction, and not its size. The other quantities are unchecked. No measured shift was compared for Sn. Measured with Y alone, in other stacks: −0.14 V for 0.1 nm of its oxide, and −0.22 V for 0.7 nm (Zheng et al., IEEE Transactions on Electron Devices, 2022).", "limits": "There is no silicon channel, gate metal or fixed charge, and the layer was put at the interface by hand. The potentials have no explicit long-range electrostatics. PET-MAD's energies favour large dipoles more than r²SCAN's do, so it probably exaggerates differences between layers. The slab's free faces can set its gap. The melt's height is fixed by an assumed volume for each oxide, which the added thickness mostly repeats.", "note": "This is one small glass. Its step scatters from glass to glass by 0.6 to 1.2 V, depending on the layer, so only the mean of many is a prediction. A state's shares are as the DFT code divides it among the atoms, and another division would give other shares.", "zero_of_the_shifts": "The blank only adds HfO₂ to HfO₂, which should shift nothing, yet its vacuum step lies 0.26 ± 0.05 V from that of the stack with no layer, for an unknown cause. So the zero of these shifts is unsure by about that much, and those from the blank were mostly more negative than the measured ones. This layer's mean shift is negative from the blank and positive from the stack with no layer, so the calculation doesn't show which way it moves a threshold.", "threshold_shift_of_all_cells_V": {"mean": -0.056, "standard_error": 0.067, "cells": 123, "mean_from_the_stack_with_no_layer": 0.187}, "r2SCAN": {"vacuum_step_hafnia_less_silica_eV": -1.585, "slab_gap_eV": 3.165, "highest_filled_state_shares": {"O": 0.97, "Si": 0.01, "Hf": 0.01, "Sn": 0.02, "Y": 0.0}, "lowest_empty_state_shares": {"O": 0.58, "Si": 0.04, "Hf": 0.02, "Sn": 0.35, "Y": 0.01}, "threshold_shift_V": -0.023, "largest_force_left_eV_per_angstrom": 0.173, "dopants": {"Sn": {"effective_coordination_number": 5.01, "oxygen_bond_angstrom": 2.021, "share_of_its_oxygens_on_Si": 0.61, "share_of_its_oxygens_on_Hf": 0.26}, "Y": {"effective_coordination_number": 4.37, "oxygen_bond_angstrom": 2.268, "share_of_its_oxygens_on_Si": 0.4, "share_of_its_oxygens_on_Hf": 0.7}}, "Si_O_Si_bridges": 40, "oxygens_on_one_Si": 16, "O_O_bonds": 0}, "structure_from_the_learned_potentials": {"cell_angstrom": [10.5, 10.5, 29.0], "elements": "O O O Si O Si O Si O O O Si Si O Si O Si O O Si O O O Si Si O O O Si Si O Si O Si O Si O Si O Si O O Si O Si O O O O Si O O O O O O O O O O Si O Si O Si O O O O O Si O Hf Hf O Hf O O O O O O Hf O Hf Hf O Hf O Hf O O O O O Hf Hf Hf O O Hf O Hf O O O O Hf Hf O O O Hf O O O Hf O O Hf O O O Hf O O O O O O Hf O Hf O O O Hf O O Hf O O Hf O O Sn O O O O Sn O O Y O Y O O O O O Sn Sn Sn O Sn O", "tags": "11101001101000111110100100000011100101010110010010110101001111001000111022211212212212111122111211121212112121212212112221222121211121221212122111111111111111111111111", "positions_angstrom": [[2.331, 5.57, 9.598], [3.918, 9.59, 12.016], [4.54, 0.323, 9.69], [3.048, 6.274, 8.319], [5.863, 5.883, 9.778], [3.704, 4.766, 5.854], [3.866, 1.414, 7.364], [4.899, 0.141, 11.259], [0.15, 8.278, 11.865], [5.513, 8.206, 5.239], [5.692, 3.342, 13.615], [8.765, 9.824, 6.172], [5.03, 0.634, 8.181], [2.208, 0.648, 5.415], [9.454, 9.009, 11.0], [4.847, 1.512, 12.08], [5.648, 7.193, 8.848], [7.386, 5.365, 12.067], [8.376, 1.513, 9.719], [8.962, 6.721, 6.363], [0.204, 4.468, 16.413], [8.94, 5.704, 7.643], [10.147, 10.12, 5.327], [1.108, 4.529, 9.932], [7.987, 1.631, 8.158], [7.657, 6.452, 5.392], [0.04, 3.918, 8.8], [5.44, 9.821, 7.29], [5.764, 9.775, 5.682], [8.961, 4.293, 8.439], [8.195, 8.055, 11.25], [5.18, 9.712, 15.868], [0.761, 1.013, 9.46], [3.611, 1.467, 5.764], [2.461, 5.691, 5.251], [6.016, 2.594, 12.216], [8.666, 0.412, 7.362], [8.747, 1.465, 11.278], [1.766, 6.825, 7.498], [0.855, 9.936, 9.037], [6.324, 6.992, 7.436], [8.078, 4.454, 9.761], [1.002, 5.74, 15.687], [6.371, 1.542, 8.231], [6.106, 6.777, 5.831], [5.751, 7.52, 12.073], [8.414, 3.063, 7.509], [5.112, 5.533, 5.428], [1.946, 9.238, 9.997], [1.471, 6.856, 5.889], [6.28, 8.44, 9.598], [9.92, 9.212, 9.471], [4.819, 0.511, 5.087], [10.083, 2.349, 11.465], [8.879, 8.308, 6.768], [1.788, 0.969, 11.934], [3.632, 4.993, 7.474], [3.628, 3.132, 5.441], [0.272, 5.328, 11.093], [9.183, 10.446, 11.691], [6.644, 8.483, 11.171], [5.866, 3.584, 10.939], [1.202, 9.896, 5.834], [1.726, 8.403, 5.354], [6.794, 4.873, 10.633], [1.096, 9.805, 7.438], [4.09, 7.516, 8.517], [7.354, 10.024, 5.355], [1.463, 9.359, 13.921], [1.841, 3.212, 10.525], [1.022, 1.849, 10.844], [10.402, 6.494, 5.621], [4.149, 9.456, 23.479], [9.406, 9.452, 23.491], [5.296, 0.704, 23.913], [3.154, 9.452, 19.776], [1.821, 4.118, 20.255], [0.369, 2.452, 22.094], [10.001, 2.444, 18.121], [5.621, 5.955, 22.094], [5.292, 4.206, 23.908], [1.766, 7.743, 20.21], [4.145, 5.953, 23.478], [8.152, 2.452, 21.908], [5.829, 0.584, 18.588], [1.487, 0.704, 22.376], [7.034, 4.175, 20.221], [0.51, 7.587, 18.512], [7.01, 5.996, 18.289], [8.404, 5.93, 19.807], [0.372, 9.453, 22.096], [8.147, 5.955, 21.907], [1.777, 0.685, 20.016], [9.611, 4.149, 20.052], [4.326, 7.694, 20.076], [1.481, 7.702, 22.372], [5.846, 4.293, 18.382], [3.257, 2.463, 19.77], [7.153, 9.42, 18.439], [2.855, 0.708, 23.851], [0.525, 0.583, 18.346], [0.049, 7.698, 23.906], [3.204, 5.987, 19.818], [5.291, 7.704, 23.909], [4.487, 6.182, 18.091], [6.398, 10.054, 11.479], [8.11, 0.704, 23.869], [5.823, 7.798, 18.615], [4.146, 2.453, 23.481], [7.416, 2.889, 17.986], [2.894, 5.95, 21.889], [7.062, 7.66, 20.291], [1.483, 4.202, 22.374], [2.9, 9.464, 21.891], [2.698, 7.403, 12.336], [5.627, 9.456, 22.099], [8.475, 2.484, 19.778], [4.63, 9.504, 18.427], [2.852, 4.205, 23.847], [9.403, 2.449, 23.491], [0.366, 5.95, 22.091], [9.817, 5.893, 18.329], [8.106, 7.704, 23.864], [6.737, 4.204, 22.39], [0.048, 4.2, 23.908], [2.541, 5.117, 15.698], [2.899, 2.451, 21.89], [2.183, 2.682, 18.018], [2.852, 7.706, 23.841], [9.543, 0.722, 19.902], [8.555, 9.412, 19.824], [1.977, 9.199, 18.029], [9.401, 5.95, 23.49], [7.036, 0.886, 20.196], [8.105, 4.203, 23.864], [8.155, 9.461, 21.908], [0.584, 4.242, 18.588], [0.053, 0.701, 23.911], [4.767, 2.346, 18.179], [6.741, 0.705, 22.393], [4.295, 0.739, 20.078], [5.626, 2.454, 22.1], [6.736, 7.705, 22.391], [4.352, 4.255, 19.811], [5.45, 8.165, 16.534], [1.94, 9.362, 15.819], [5.449, 9.444, 14.295], [0.826, 7.256, 16.359], [7.942, 4.614, 15.16], [7.556, 2.03, 12.235], [6.638, 5.058, 13.846], [9.576, 7.656, 20.051], [0.888, 0.512, 16.369], [8.881, 3.191, 16.286], [9.946, 9.366, 18.244], [3.664, 2.498, 16.349], [1.844, 5.892, 18.382], [3.662, 10.494, 15.961], [6.044, 0.441, 16.516], [3.225, 7.784, 15.171], [5.022, 4.291, 16.432], [4.187, 6.221, 16.101], [1.906, 9.506, 12.003], [4.384, 8.021, 13.409], [5.164, 6.272, 14.321], [0.949, 6.52, 12.453], [0.437, 5.779, 14.151]]}, "structure_after_r2SCAN": {"cell_angstrom": [10.5, 10.5, 29.0], "elements": "O O O Si O Si O Si O O O Si Si O Si O Si O O Si O O O Si Si O O O Si Si O Si O Si O Si O Si O Si O O Si O Si O O O O Si O O O O O O O O O O Si O Si O Si O O O O O Si O Hf Hf O Hf O O O O O O Hf O Hf Hf O Hf O Hf O O O O O Hf Hf Hf O O Hf O Hf O O O O Hf Hf O O O Hf O O O Hf O O Hf O O O Hf O O O O O O Hf O Hf O O O Hf O O Hf O O Hf O O Sn O O O O Sn O O Y O Y O O O O O Sn Sn Sn O Sn O", "tags": "11101001101000111110100100000011100101010110010010110101001111001000111022211212212212111122111211121212112121212212112221222121211121221212122111111111111111111111111", "positions_angstrom": [[2.324, 5.607, 9.61], [4.057, 9.679, 12.014], [4.53, 0.358, 9.684], [3.048, 6.274, 8.319], [5.938, 5.909, 9.807], [3.704, 4.766, 5.854], [3.866, 1.414, 7.364], [5.016, 0.205, 11.212], [0.272, 8.32, 11.874], [5.513, 8.206, 5.239], [5.818, 3.236, 13.75], [8.765, 9.824, 6.172], [5.03, 0.634, 8.181], [2.208, 0.648, 5.415], [9.567, 9.035, 11.011], [4.96, 1.548, 12.063], [5.663, 7.191, 8.852], [7.394, 5.329, 12.203], [8.418, 1.527, 9.71], [8.962, 6.721, 6.363], [0.789, 4.734, 16.314], [8.94, 5.704, 7.643], [10.147, 10.12, 5.327], [1.116, 4.532, 9.911], [7.987, 1.631, 8.158], [7.657, 6.452, 5.392], [0.04, 3.918, 8.8], [5.44, 9.821, 7.29], [5.764, 9.775, 5.682], [8.961, 4.293, 8.439], [8.298, 8.09, 11.186], [5.624, 9.919, 15.626], [0.815, 1.033, 9.424], [3.611, 1.467, 5.764], [2.461, 5.691, 5.251], [6.123, 2.622, 12.256], [8.666, 0.412, 7.362], [8.824, 1.48, 11.259], [1.766, 6.825, 7.498], [0.924, 9.953, 9.03], [6.324, 6.992, 7.436], [8.116, 4.473, 9.798], [1.51, 6.034, 15.561], [6.371, 1.542, 8.231], [6.106, 6.777, 5.831], [5.828, 7.598, 11.847], [8.414, 3.063, 7.509], [5.112, 5.533, 5.428], [2.047, 9.271, 9.962], [1.471, 6.856, 5.889], [6.386, 8.474, 9.457], [10.011, 9.228, 9.478], [4.819, 0.511, 5.087], [10.168, 2.359, 11.447], [8.879, 8.308, 6.768], [1.91, 1.01, 11.856], [3.632, 4.993, 7.474], [3.628, 3.132, 5.441], [0.315, 5.313, 11.115], [9.283, 10.472, 11.694], [6.771, 8.557, 11.013], [5.908, 3.637, 11.02], [1.202, 9.896, 5.834], [1.726, 8.403, 5.354], [6.859, 4.922, 10.725], [1.096, 9.805, 7.438], [4.09, 7.516, 8.517], [7.354, 10.024, 5.355], [1.644, 9.525, 13.876], [1.903, 3.235, 10.461], [1.098, 1.872, 10.794], [10.402, 6.494, 5.621], [4.894, 9.739, 23.284], [10.15, 9.734, 23.296], [6.04, 0.986, 23.718], [3.861, 9.739, 19.591], [2.556, 4.396, 20.038], [1.114, 2.734, 21.9], [10.709, 2.744, 18.001], [6.366, 6.238, 21.899], [6.036, 4.488, 23.714], [2.497, 8.021, 20.03], [4.89, 6.235, 23.284], [8.896, 2.734, 21.714], [6.526, 0.872, 18.392], [2.232, 0.986, 22.182], [7.741, 4.446, 19.989], [1.186, 7.898, 18.397], [7.714, 6.286, 18.093], [9.099, 6.237, 19.623], [1.117, 9.736, 21.901], [8.892, 6.237, 21.713], [2.51, 0.934, 19.904], [10.31, 4.444, 19.885], [5.043, 7.959, 19.84], [2.226, 7.984, 22.178], [6.591, 4.549, 18.175], [3.976, 2.746, 19.54], [7.838, 9.725, 18.162], [3.6, 0.99, 23.657], [1.252, 0.92, 18.223], [0.794, 7.98, 23.712], [3.916, 6.251, 19.619], [6.036, 7.986, 23.715], [5.196, 6.404, 17.882], [6.529, 10.134, 11.311], [8.854, 0.986, 23.675], [6.514, 8.083, 18.382], [4.891, 2.735, 23.286], [8.13, 3.072, 17.774], [3.639, 6.232, 21.695], [7.763, 7.983, 20.067], [2.228, 4.484, 22.179], [3.645, 9.747, 21.697], [2.876, 7.493, 12.29], [6.372, 9.739, 21.905], [9.188, 2.768, 19.583], [5.316, 9.804, 18.232], [3.597, 4.487, 23.653], [10.148, 2.731, 23.296], [1.111, 6.233, 21.896], [10.531, 6.203, 18.208], [8.851, 7.986, 23.67], [7.482, 4.486, 22.196], [0.793, 4.483, 23.714], [3.052, 5.466, 15.489], [3.644, 2.734, 21.696], [2.882, 2.743, 17.83], [3.597, 7.988, 23.647], [10.271, 1.017, 19.735], [9.227, 9.72, 19.612], [2.638, 9.521, 17.86], [10.146, 6.232, 23.295], [7.764, 1.128, 19.995], [8.85, 4.485, 23.67], [8.9, 9.744, 21.714], [1.26, 4.537, 18.421], [0.798, 0.983, 23.717], [5.513, 2.659, 17.968], [7.486, 0.987, 22.199], [5.038, 1.038, 19.865], [6.37, 2.736, 21.906], [7.481, 7.987, 22.196], [5.083, 4.535, 19.588], [5.987, 8.436, 16.342], [2.33, 9.615, 15.682], [5.861, 9.599, 14.065], [1.344, 7.549, 16.246], [8.494, 4.407, 14.933], [7.651, 2.048, 12.229], [6.85, 4.934, 14.096], [10.265, 7.962, 19.913], [1.3, 0.783, 16.22], [9.702, 3.22, 16.049], [10.642, 9.66, 18.117], [4.635, 2.465, 16.006], [2.561, 6.185, 18.173], [4.106, 10.693, 15.721], [6.4, 0.769, 16.231], [3.685, 8.082, 15.087], [5.808, 4.602, 16.103], [4.667, 6.506, 15.979], [2.055, 9.547, 11.96], [4.682, 8.151, 13.299], [5.587, 6.468, 14.213], [1.161, 6.565, 12.312], [0.788, 6.005, 14.104]]}, "run_times": ["melt and quench of 2 cells with the learned potential PET-MAD, 64 runs (167 atoms): 2,192 to 5,399 s each on 4 vCPUs (AMD EPYC, Intel Xeon).", "r²SCAN relaxation, 127 runs (167 atoms): 117 to 1,279 s each on 16 vCPUs (AMD EPYC, Intel Xeon).", "HSE06 single point, 4 runs (167 atoms): 496 to 995 s each on 16 vCPUs (AMD EPYC, Intel Xeon)."]}